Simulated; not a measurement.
{"formula": "Mg2RuH6", "space_group": "Fm-3m", "property": "band gap under pressure", "method": {"name": "r²SCAN, from cells of slightly less and more volume with the shape and atoms relaxed, at 0 K", "program": "dft", "known_error": "In our tests of r²SCAN on nine mostly stiff crystals without moments, the gap's dE/d ln V was on average 1.0 eV from the measured one and its dE/dP 7 meV per GPa, though a soft crystal's error per GPa can be many times that."}, "notes": ["The remaining notes are on the crystal's structure and ground state.", "The gap in r²SCAN is typically 20 to 30% too narrow, by our tests."], "structure": {"cell": {"a": 6.605}, "sites": [["Mg", "8c", 0.25, 0.25, 0.25], ["Ru", "4a", 0, 0, 0], ["H", "24e", 0.2526, 0, 0]], "relaxed_in": "r²SCAN", "starting_structure": "a calculated one from the Materials Project"}, "values": {"gap_slope_with_pressure_meV_per_GPa": 15.2, "gap_slope_with_log_volume_eV": -1.23, "least_direct_gap_slope_with_log_volume_eV": -1.23, "hydrostatic_bulk_modulus_GPa": 81.4}, "ground_state": {"method": "r²SCAN", "program": "dft", "energy_above_hull_meV_per_atom": 0, "band_gap_eV": 3.51, "magnetic_order": "none"}, "notes_on_the_results": {"notes": ["With 2% less and more volume (steps of 0.02 in ln V), and the shape and atoms relaxed, the pressure changes by +1.69 and −1.56 GPa, which is a bulk modulus of 81.4 GPa.", "The r²SCAN gap changes by +25 meV when squeezed and by −24 meV when stretched, so dE/d ln V is −1.23 eV and dE/dP is 15.2 meV per GPa.", "The gap stays direct, so the least direct gap has nearly the same slope."]}, "run_times": {"this_property": ["r²SCAN relaxation in a fixed cell, 3 runs (9 atoms, 8×8×8 k-mesh, 3 steps): 6 to 7 s each on 4 vCPUs (AMD EPYC), summing to 20 s.", "r²SCAN single point with band energies, 3 runs (9 atoms, 5×5×5 k-mesh): from 5 s (bands at 32 k-points) to 5 s (bands at 20 k-points) on 4 vCPUs (AMD EPYC), summing to 15 s.", "Together these used 2.3 vCPU-minutes."]}}